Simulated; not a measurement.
{"series": "Ions by the loss of Cl from MEtCl, in the gas", "what_changes": "the central atom, M", "about": "These values are gathered from the members' own records, and the series may have further members that aren't given here. A pair of members is compared in the methods that have both. The methods disagree on it if two put it in opposite orders, each by more than any stated margin, and it's otherwise too close to tell if one is within that margin. Signs are counted likewise. A percentage is null where the mean size is within the margin. Agreement between methods doesn't show that they're right.", "quantities": [{"quantity": "the threshold at 0 K of dissociative attachment, with the electron on what is lost, in eV", "methods_and_checks": ["A threshold is the least energy that an electron has to bring for the parts at rest, with no barrier or resonance calculated, and a negative one means that the step gives out energy. Single points in PySCF, in a triple-zeta basis with diffuse functions (quadruple zeta for CCSD(T)), on ωB97X-D3(BJ) structures, with a shared spin–orbit shift and, unless the value is vertical, zero-point energy. A member may never have been made. Each ion has the lowest form that any start reached. Other isomers weren't searched for, and may lie lower. Thresholds of attachment aren't checked against measurements."], "members": [{"member": "e⁻ + MgEtCl → MgEt + Cl⁻", "ωB97M-V": 1.34, "PBE0-D3(BJ)": 1.2, "r²SCAN-D4": 1.23, "B2GP-PLYP-D3(BJ)": 1.3, "CCSD(T)": 1.37}, {"member": "e⁻ + TiEtCl → TiEt + Cl⁻", "note": "TiEtCl has 1 further Ti–H contact at a bonding distance (2.10 Å).", "ωB97M-V": 1.48, "PBE0-D3(BJ)": 1.44, "r²SCAN-D4": 1.49, "B2GP-PLYP-D3(BJ)": 1.55, "CCSD(T)": 1.64}, {"member": "e⁻ + ZrEtCl → ZrEt + Cl⁻", "note": "ZrEtCl has 1 further Zr–C contact at a bonding distance (2.60 Å) and 1 further Zr–H contact at a bonding distance (2.17 Å). The methods disagree on the spin of ZrEt: the quartet is lower in PBE0-D3(BJ) and r²SCAN-D4, by up to 0.14 eV. The relaxed ZrEt is taken as the doublet in every method. The singlet of ZrEtCl lies too close to its triplet to be sure of its spin.", "ωB97M-V": 1.68, "PBE0-D3(BJ)": 1.91, "r²SCAN-D4": 1.91, "B2GP-PLYP-D3(BJ)": 1.82, "CCSD(T)": 1.65}, {"member": "e⁻ + HfEtCl → HfEt + Cl⁻", "ωB97M-V": 1.68, "PBE0-D3(BJ)": 1.68, "r²SCAN-D4": 1.83, "B2GP-PLYP-D3(BJ)": 1.79, "CCSD(T)": 1.78}, {"member": "e⁻ + TaEtCl → TaEt + Cl⁻", "note": "TaEtCl has 2 further Ta–H contacts at a bonding distance (2.09 Å). The methods disagree on the spin of TaEtCl: the quartet is lower in PBE0-D3(BJ), by up to 0.05 eV. The relaxed TaEtCl is taken as the doublet in every method. In the reference determinant of CCSD(T), TaEtCl is a mixture of spins (⟨S²⟩ is 1.05, against 0.75 for a pure doublet), which makes CCSD(T) less sure.", "ωB97M-V": 1.61, "PBE0-D3(BJ)": 1.72, "r²SCAN-D4": 1.9, "B2GP-PLYP-D3(BJ)": 1.7, "CCSD(T)": 1.62}, {"member": "e⁻ + MoEtCl → MoEt + Cl⁻", "note": "MoEtCl has 1 further Mo–H contact at a bonding distance (2.01 Å).", "ωB97M-V": 0.9, "PBE0-D3(BJ)": 0.86, "r²SCAN-D4": 0.83, "B2GP-PLYP-D3(BJ)": 0.94, "CCSD(T)": 0.9}, {"member": "e⁻ + ZnEtCl → ZnEt + Cl⁻", "ωB97M-V": 1.07, "PBE0-D3(BJ)": 1.05, "r²SCAN-D4": 1.04, "B2GP-PLYP-D3(BJ)": 1.06, "CCSD(T)": 1.17}, {"member": "e⁻ + BEtCl → BEt + Cl⁻", "ωB97M-V": 0.46, "PBE0-D3(BJ)": 0.9, "r²SCAN-D4": 1.0, "B2GP-PLYP-D3(BJ)": 0.67, "CCSD(T)": 0.47}, {"member": "e⁻ + AlEtCl → AlEt + Cl⁻", "ωB97M-V": -0.01, "PBE0-D3(BJ)": 0.27, "r²SCAN-D4": 0.43, "B2GP-PLYP-D3(BJ)": 0.16, "CCSD(T)": 0.08}, {"member": "e⁻ + GaEtCl → GaEt + Cl⁻", "ωB97M-V": -0.6, "PBE0-D3(BJ)": -0.4, "r²SCAN-D4": -0.29, "B2GP-PLYP-D3(BJ)": -0.49, "CCSD(T)": -0.57}, {"member": "e⁻ + InEtCl → InEt + Cl⁻", "ωB97M-V": -0.68, "PBE0-D3(BJ)": -0.55, "r²SCAN-D4": -0.43, "B2GP-PLYP-D3(BJ)": -0.67, "CCSD(T)": -0.72}, {"member": "e⁻ + SiEtCl → SiEt + Cl⁻", "ωB97M-V": 1.06, "PBE0-D3(BJ)": 0.98, "r²SCAN-D4": 0.94, "B2GP-PLYP-D3(BJ)": 0.98, "CCSD(T)": 0.99}, {"member": "e⁻ + GeEtCl → GeEt + Cl⁻", "ωB97M-V": 0.59, "PBE0-D3(BJ)": 0.64, "r²SCAN-D4": 0.62, "B2GP-PLYP-D3(BJ)": 0.63, "CCSD(T)": 0.61}, {"member": "e⁻ + SnEtCl → SnEt + Cl⁻", "ωB97M-V": 0.41, "PBE0-D3(BJ)": 0.46, "r²SCAN-D4": 0.45, "B2GP-PLYP-D3(BJ)": 0.47, "CCSD(T)": 0.44}, {"member": "e⁻ + SeEtCl → SeEt + Cl⁻", "ωB97M-V": -0.91, "PBE0-D3(BJ)": -0.8, "r²SCAN-D4": -0.87, "B2GP-PLYP-D3(BJ)": -0.9, "CCSD(T)": -0.88}, {"member": "e⁻ + TeEtCl → TeEt + Cl⁻", "ωB97M-V": -0.93, "PBE0-D3(BJ)": -0.82, "r²SCAN-D4": -0.89, "B2GP-PLYP-D3(BJ)": -0.9, "CCSD(T)": -0.89}], "agreement": {"margin": 0.05, "all methods": {"on_each_member's_sign": {"agree": 15, "disagree": 0, "too_close_to_tell": 1}, "on_each_pair's_order": {"agree": 106, "disagree": 5, "too_close_to_tell": 9}}, "PBE0-D3(BJ) against ωB97M-V": {"on_each_member's_sign": {"agree": 15, "disagree": 0, "too_close_to_tell": 1}, "on_each_pair's_order": {"agree": 113, "disagree": 1, "too_close_to_tell": 6}, "mean_difference": 0.0869, "mean_absolute_difference_as_percent_of_the_mean_size": 13.2, "mean_absolute_difference_in_changes_between_members_as_percent_of_their_mean_size": 15.5}, "r²SCAN-D4 against ωB97M-V": {"on_each_member's_sign": {"agree": 15, "disagree": 0, "too_close_to_tell": 1}, "on_each_pair's_order": {"agree": 109, "disagree": 4, "too_close_to_tell": 7}, "mean_difference": 0.128, "mean_absolute_difference_as_percent_of_the_mean_size": 17.5, "mean_absolute_difference_in_changes_between_members_as_percent_of_their_mean_size": 20.6}, "B2GP-PLYP-D3(BJ) against ωB97M-V": {"on_each_member's_sign": {"agree": 15, "disagree": 0, "too_close_to_tell": 1}, "on_each_pair's_order": {"agree": 114, "disagree": 0, "too_close_to_tell": 6}, "mean_difference": 0.06, "mean_absolute_difference_as_percent_of_the_mean_size": 7.9, "mean_absolute_difference_in_changes_between_members_as_percent_of_their_mean_size": 8.2}, "CCSD(T) against ωB97M-V": {"on_each_member's_sign": {"agree": 15, "disagree": 0, "too_close_to_tell": 1}, "on_each_pair's_order": {"agree": 113, "disagree": 0, "too_close_to_tell": 7}, "mean_difference": 0.0319, "mean_absolute_difference_as_percent_of_the_mean_size": 5.1, "mean_absolute_difference_in_changes_between_members_as_percent_of_their_mean_size": 6.0}}}, {"quantity": "the threshold at 0 K of dissociative ionisation, in eV", "methods_and_checks": ["A threshold is the least energy that an electron has to bring for the parts at rest, with no barrier or resonance calculated, and a negative one means that the step gives out energy. Single points in PySCF, in a triple-zeta basis with diffuse functions (quadruple zeta for CCSD(T)), on ωB97X-D3(BJ) structures, with a shared spin–orbit shift and, unless the value is vertical, zero-point energy. A member may never have been made. Each ion has the lowest form that any start reached. Other isomers weren't searched for, and may lie lower. The check that follows covers only the members that are marked as within it. On 16 measured thresholds of dissociative ionisation (of halomethanes, three hydrides and three carbonyls), ωB97M-V is off by a mean of 0.25 eV (2.1%), which passes the limit of 3% that was set beforehand, as do its trends."], "members": [{"member": "e⁻ + MgEtCl → MgEt⁺ + Cl + 2 e⁻", "ωB97M-V": 11.31, "PBE0-D3(BJ)": 11.23, "r²SCAN-D4": 11.34, "B2GP-PLYP-D3(BJ)": 11.21, "CCSD(T)": 11.29}, {"member": "e⁻ + TiEtCl → TiEt⁺ (rearranged) + Cl + 2 e⁻", "note": "TiEtCl has 1 further Ti–H contact at a bonding distance (2.10 Å). TiEt⁺ has 1 new Ti–C contact at a bonding distance (2.41 Å) and 1 new Ti–H contact at a bonding distance (2.01 Å). So this value isn't comparable with an intact ion's.", "ωB97M-V": 10.92, "PBE0-D3(BJ)": 10.97, "r²SCAN-D4": 11.16, "B2GP-PLYP-D3(BJ)": 11.0, "CCSD(T)": 11.13}, {"member": "e⁻ + ZrEtCl → ZrEt⁺ (rearranged) + Cl + 2 e⁻", "note": "ZrEtCl has 1 further Zr–C contact at a bonding distance (2.60 Å) and 1 further Zr–H contact at a bonding distance (2.17 Å). ZrEt⁺ has 1 new Zr–C contact at a bonding distance (2.53 Å) and 1 new Zr–H contact at a bonding distance (2.14 Å). So this value isn't comparable with an intact ion's. The singlet of ZrEtCl lies too close to its triplet to be sure of its spin.", "ωB97M-V": 11.05, "PBE0-D3(BJ)": 11.09, "r²SCAN-D4": 11.18, "B2GP-PLYP-D3(BJ)": 11.1, "CCSD(T)": 11.14}, {"member": "e⁻ + HfEtCl → HfEt⁺ (rearranged) + Cl + 2 e⁻", "note": "HfEt⁺ has 1 new Hf–C contact at a bonding distance (2.59 Å) and 1 new Hf–H contact at a bonding distance (2.33 Å). So this value isn't comparable with an intact ion's. In ωB97M-V, HfEt⁺ is a mixture of spins (⟨S²⟩ is 0.35, against 0.00 for a pure singlet), and no energy is corrected for that.", "ωB97M-V": 11.53, "PBE0-D3(BJ)": 11.39, "r²SCAN-D4": 11.52, "B2GP-PLYP-D3(BJ)": 11.56, "CCSD(T)": 11.68}, {"member": "e⁻ + TaEtCl → TaEt⁺ (rearranged) + Cl + 2 e⁻", "note": "TaEtCl has 2 further Ta–H contacts at a bonding distance (2.09 Å). TaEt⁺ has 1 new Ta–C contact at a bonding distance (2.53 Å) and 1 new Ta–H contact at a bonding distance (2.18 Å). So this value isn't comparable with an intact ion's. The methods disagree on the spin of TaEtCl: the quartet is lower in PBE0-D3(BJ), by up to 0.05 eV. The relaxed TaEtCl is taken as the doublet in every method. In the reference determinant of CCSD(T), TaEtCl is a mixture of spins (⟨S²⟩ is 1.05, against 0.75 for a pure doublet), which makes CCSD(T) less sure.", "ωB97M-V": 11.9, "PBE0-D3(BJ)": 11.61, "r²SCAN-D4": 11.74, "B2GP-PLYP-D3(BJ)": 11.81, "CCSD(T)": 11.86}, {"member": "e⁻ + MoEtCl → MoEt⁺ (rearranged) + Cl + 2 e⁻", "note": "MoEtCl has 1 further Mo–H contact at a bonding distance (2.01 Å). MoEt⁺ has 1 new Mo–C contact at a bonding distance (2.40 Å) and 1 new Mo–H contact at a bonding distance (1.95 Å). So this value isn't comparable with an intact ion's.", "ωB97M-V": 10.99, "PBE0-D3(BJ)": 11.03, "r²SCAN-D4": 11.17, "B2GP-PLYP-D3(BJ)": 11.04, "CCSD(T)": 11.08}, {"member": "e⁻ + ZnEtCl → ZnEt⁺ + Cl + 2 e⁻", "ωB97M-V": 11.64, "PBE0-D3(BJ)": 11.55, "r²SCAN-D4": 11.7, "B2GP-PLYP-D3(BJ)": 11.5, "CCSD(T)": 11.66}, {"member": "e⁻ + BEtCl → BEt⁺ (rearranged) + Cl + 2 e⁻", "note": "BEt⁺ has 1 new B–C contact at a bonding distance (1.81 Å). So this value isn't comparable with an intact ion's."}, {"member": "e⁻ + AlEtCl → AlEt⁺ + Cl + 2 e⁻", "ωB97M-V": 11.0, "PBE0-D3(BJ)": 11.12, "r²SCAN-D4": 11.26, "B2GP-PLYP-D3(BJ)": 11.06, "CCSD(T)": 11.17}, {"member": "e⁻ + GaEtCl → GaEt⁺ + Cl + 2 e⁻", "ωB97M-V": 10.37, "PBE0-D3(BJ)": 10.38, "r²SCAN-D4": 10.53, "B2GP-PLYP-D3(BJ)": 10.36, "CCSD(T)": 10.42}, {"member": "e⁻ + InEtCl → InEt⁺ + Cl + 2 e⁻", "ωB97M-V": 9.86, "PBE0-D3(BJ)": 9.8, "r²SCAN-D4": 9.92, "B2GP-PLYP-D3(BJ)": 9.72, "CCSD(T)": 9.81}, {"member": "e⁻ + SiEtCl → SiEt⁺ + Cl + 2 e⁻", "ωB97M-V": 11.22, "PBE0-D3(BJ)": 11.3, "r²SCAN-D4": 11.37, "B2GP-PLYP-D3(BJ)": 11.26, "CCSD(T)": 11.33}, {"member": "e⁻ + GeEtCl → GeEt⁺ + Cl + 2 e⁻", "ωB97M-V": 10.92, "PBE0-D3(BJ)": 10.98, "r²SCAN-D4": 11.09, "B2GP-PLYP-D3(BJ)": 10.96, "CCSD(T)": 11.01}, {"member": "e⁻ + SnEtCl → SnEt⁺ + Cl + 2 e⁻", "ωB97M-V": 10.65, "PBE0-D3(BJ)": 10.68, "r²SCAN-D4": 10.81, "B2GP-PLYP-D3(BJ)": 10.62, "CCSD(T)": 10.67}]}, {"quantity": "the threshold at 0 K of dissociative attachment, with the electron on what remains, in eV", "methods_and_checks": ["A threshold is the least energy that an electron has to bring for the parts at rest, with no barrier or resonance calculated, and a negative one means that the step gives out energy. Single points in PySCF, in a triple-zeta basis with diffuse functions (quadruple zeta for CCSD(T)), on ωB97X-D3(BJ) structures, with a shared spin–orbit shift and, unless the value is vertical, zero-point energy. A member may never have been made. Each ion has the lowest form that any start reached. Other isomers weren't searched for, and may lie lower. Thresholds of attachment aren't checked against measurements."], "members": [{"member": "e⁻ + MgEtCl → MgEt⁻ + Cl", "ωB97M-V": 4.07, "PBE0-D3(BJ)": 3.93, "r²SCAN-D4": 4.06, "B2GP-PLYP-D3(BJ)": 4.03, "CCSD(T)": 3.96}, {"member": "e⁻ + TiEtCl → TiEt⁻ + Cl", "note": "TiEtCl has 1 further Ti–H contact at a bonding distance (2.10 Å).", "ωB97M-V": 4.31, "PBE0-D3(BJ)": 4.39, "r²SCAN-D4": 4.53, "B2GP-PLYP-D3(BJ)": 4.37, "CCSD(T)": 4.27}, {"member": "e⁻ + ZrEtCl → ZrEt⁻ + Cl", "note": "ZrEtCl has 1 further Zr–C contact at a bonding distance (2.60 Å) and 1 further Zr–H contact at a bonding distance (2.17 Å). The singlet of ZrEtCl lies too close to its triplet to be sure of its spin. In the reference determinant of B2GP-PLYP-D3(BJ), ZrEt⁻ is a mixture of spins (⟨S²⟩ is 2.21, against 2.00 for a pure triplet), which makes B2GP-PLYP-D3(BJ) less sure.", "ωB97M-V": 4.66, "PBE0-D3(BJ)": 4.74, "r²SCAN-D4": 4.79, "B2GP-PLYP-D3(BJ)": 4.77, "CCSD(T)": 4.53}, {"member": "e⁻ + HfEtCl → HfEt⁻ + Cl", "ωB97M-V": 5.31, "PBE0-D3(BJ)": 5.01, "r²SCAN-D4": 5.09, "B2GP-PLYP-D3(BJ)": 5.3, "CCSD(T)": 5.19}, {"member": "e⁻ + TaEtCl → TaEt⁻ + Cl", "note": "TaEtCl has 2 further Ta–H contacts at a bonding distance (2.09 Å). The methods disagree on the spin of TaEtCl: the quartet is lower in PBE0-D3(BJ), by up to 0.05 eV. The relaxed TaEtCl is taken as the doublet in every method. In the reference determinant of CCSD(T), TaEtCl is a mixture of spins (⟨S²⟩ is 1.05, against 0.75 for a pure doublet), which makes CCSD(T) less sure.", "ωB97M-V": 4.73, "PBE0-D3(BJ)": 4.6, "r²SCAN-D4": 4.76, "B2GP-PLYP-D3(BJ)": 4.8, "CCSD(T)": 4.53}, {"member": "e⁻ + MoEtCl → MoEt⁻ + Cl", "note": "MoEtCl has 1 further Mo–H contact at a bonding distance (2.01 Å). In the reference determinant of B2GP-PLYP-D3(BJ), MoEt⁻ is a mixture of spins (⟨S²⟩ is 6.59, against 6.00 for a pure quintet), which makes B2GP-PLYP-D3(BJ) less sure.", "ωB97M-V": 3.91, "PBE0-D3(BJ)": 4.05, "r²SCAN-D4": 4.07, "B2GP-PLYP-D3(BJ)": 4.01, "CCSD(T)": 3.8}, {"member": "e⁻ + ZnEtCl → ZnEt⁻ + Cl", "ωB97M-V": 3.88, "PBE0-D3(BJ)": 3.87, "r²SCAN-D4": 3.93, "B2GP-PLYP-D3(BJ)": 3.85, "CCSD(T)": 3.88}, {"member": "e⁻ + InEtCl → InEt⁻ + Cl", "ωB97M-V": 2.74, "PBE0-D3(BJ)": 2.69, "r²SCAN-D4": 2.77, "B2GP-PLYP-D3(BJ)": 2.67, "CCSD(T)": 2.6}, {"member": "e⁻ + SiEtCl → SiEt⁻ + Cl", "ωB97M-V": 3.88, "PBE0-D3(BJ)": 3.53, "r²SCAN-D4": 3.44, "B2GP-PLYP-D3(BJ)": 3.67, "CCSD(T)": 3.61}, {"member": "e⁻ + GeEtCl → GeEt⁻ + Cl", "ωB97M-V": 3.42, "PBE0-D3(BJ)": 3.26, "r²SCAN-D4": 3.17, "B2GP-PLYP-D3(BJ)": 3.34, "CCSD(T)": 3.24}, {"member": "e⁻ + SnEtCl → SnEt⁻ + Cl", "ωB97M-V": 3.12, "PBE0-D3(BJ)": 2.99, "r²SCAN-D4": 2.92, "B2GP-PLYP-D3(BJ)": 3.09, "CCSD(T)": 2.98}], "agreement": {"margin": 0.05, "all methods": {"on_each_member's_sign": {"agree": 11, "disagree": 0}, "on_each_pair's_order": {"agree": 50, "disagree": 3, "too_close_to_tell": 2}}, "PBE0-D3(BJ) against ωB97M-V": {"on_each_member's_sign": {"agree": 11, "disagree": 0}, "on_each_pair's_order": {"agree": 50, "disagree": 2, "too_close_to_tell": 3}, "mean_difference": -0.0882, "mean_absolute_difference_as_percent_of_the_mean_size": 3.6, "mean_absolute_difference_in_changes_between_members_as_percent_of_their_mean_size": 20.9}, "r²SCAN-D4 against ωB97M-V": {"on_each_member's_sign": {"agree": 11, "disagree": 0}, "on_each_pair's_order": {"agree": 50, "disagree": 0, "too_close_to_tell": 5}, "mean_difference": -0.0455, "mean_absolute_difference_as_percent_of_the_mean_size": 4.0, "mean_absolute_difference_in_changes_between_members_as_percent_of_their_mean_size": 27.1}, "B2GP-PLYP-D3(BJ) against ωB97M-V": {"on_each_member's_sign": {"agree": 11, "disagree": 0}, "on_each_pair's_order": {"agree": 50, "disagree": 0, "too_close_to_tell": 5}, "mean_difference": -0.0118, "mean_absolute_difference_as_percent_of_the_mean_size": 1.8, "mean_absolute_difference_in_changes_between_members_as_percent_of_their_mean_size": 12.3}, "CCSD(T) against ωB97M-V": {"on_each_member's_sign": {"agree": 11, "disagree": 0}, "on_each_pair's_order": {"agree": 51, "disagree": 0, "too_close_to_tell": 4}, "mean_difference": -0.131, "mean_absolute_difference_as_percent_of_the_mean_size": 3.3, "mean_absolute_difference_in_changes_between_members_as_percent_of_their_mean_size": 9.5}}}]}